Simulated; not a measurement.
{"formula": "LaAlO3", "space_group": "Imma", "property": "refractive index and optical absorption", "method": {"name": "r²SCAN by independent particles, moved to HSE06's gap, without excitons, local fields, phonons or spin–orbit coupling", "program": "dft", "known_error": "In our tests on 54 crystals with direct gaps over 1.2 eV, it missed the refractive index measured below the gap by 3% on average, while Abbe numbers were about a quarter too high, and absorption near the edge was often only half the measured."}, "notes": ["r²SCAN misplaces the f levels of La, so the transitions from or to them are unreliable.", "The remaining notes are on the crystal's structure and ground state.", "The gap in r²SCAN is typically 20 to 30% too narrow, by our tests."], "values": {"refractive_index_at_long_wavelengths": 2.03, "electronic_permittivity": 4.1, "refractive_index_at_589_nm": 2.06, "refractive_index_at_589_nm_by_polarisation": {"along a": 2.06, "along b": 2.05, "along c": 2.07}, "birefringence_at_long_wavelengths": 0.014, "birefringence_at_589_nm": 0.015, "abbe_number": 45, "onset_of_direct_absorption_at_1_per_μm_eV": 5.82, "onset_above_band_gap_eV": 0.69, "onset_of_direct_absorption_at_10_per_μm_eV": 6.12, "direct_absorption_at_589_nm_per_μm": 0, "efficiency_of_an_ideal_solar_cell_0.5_μm_thick_by_direct_absorption_percent": 0.0}, "measured": ["The measured refractive index is 2, for light of 1,240 nm, by spectroscopic ellipsometry, on a single crystal, for the crystal whose published structure has space group R-3c (Nepomniashchaia et al., Optical Materials Express, 2022).", "An index that is measured with visible or near-infrared light lies above its long-wavelength limit, and the more so the nearer the light is to the gap.", "Measured on LaAlO3 (perovskite, R-3c): electronic permittivity 4.51 (single crystal, FTIR reflectivity with factorized TO-LO fit).", "Measured on LaAlO3 (phase not stated): electronic permittivity 4.", "Measured on LaAlO3 (phase not stated): refractive index 4.98 (at 299792 nm, at 1 THz).", "Measured on LaAlO3 (R-3c): refractive index 2 (single crystal, at 611 nm)."], "structure": {"cell": {"a": 5.36, "b": 7.572, "c": 5.374}, "sites": [["La", "4e", 0, 0.25, 0.4993], ["Al", "4a", 0, 0, 0], ["O", "4e", 0, 0.25, 0.9641], ["O", "8g", 0.25, 0.0183, 0.25]], "relaxed_in": "r²SCAN", "starting_structure": "a calculated one from the Materials Project"}, "ground_state": {"method": "r²SCAN", "program": "dft", "energy_above_hull_meV_per_atom": 0, "magnetic_order": "none"}, "notes_on_the_results": {"notes": ["Every transition is moved up by 0.89 eV, which makes the least direct gap 5.20 eV, as in HSE06. The band gap in HSE06 is 5.13 eV, and without phonons nothing is absorbed between the two.", "The transition across r²SCAN's least direct gap, at Γ, is forbidden or nearly so: its Kane energy 2|p|²/m is under 0.01 eV. The first transition at that point whose mean Kane energy is 1 eV or more lies 1.33 eV higher.", "Direct absorption that is under 1 per μm, but can still matter in a thick piece, begins at the least direct gap of 5.20 eV.", "Some polarisation reaches 1 per μm at 5.76 eV, and at 5.90 eV all of them do, a spread of 0.14 eV. By axis, it is first reached at 5.90 eV along a, 5.82 eV along b and 5.76 eV along c.", "Up to 12 eV, the mean ε₂, smoothed, has peaks of 5.1 at 7.1 eV and 7.2 at 9.0 eV.", "The onsets share the error of HSE06's gap. In our tests on crystals other than halides to which it gave 4 to 6 eV, HSE06 missed 14 measured band gaps by 0.4 eV on average, nearly always too narrow, and 28 edges of absorption by as much, either way."]}, "run_times": {"this_property": ["HSE06 single point with band energies, 2 runs (10 atoms, 48 k-points): 7 s (bands at 4 k-points) and 7 s (bands at 1 k-point) on 16 vCPUs (AMD EPYC).", "r²SCAN single point with independent-particle optics, 2 runs (10 atoms, 144 k-points): 8 s (1 k-point for the optics, 41 empty bands) and 2.7 min (51 empty bands) on 4 vCPUs (AMD EPYC).", "Together these used 15 vCPU-minutes."]}}